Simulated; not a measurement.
{"formula": "K2Fe(SO4)2·6H2O", "space_group": "P2_1/c", "property": "surface energy and band edges", "of": {"face": "(0 1 0)", "termination": "O, with H at 0.44 Å beneath it as cut"}, "method": {"name": "r²SCAN+U (U = 2.5 eV on Fe) on a slab, with HSE06 for the band edges that are marked so", "program": "dft", "known_error": "Magnets with a gap are untested, and on ten faces of other crystals ionisation energies were on average 0.8 eV too low in r²SCAN and 0.4 eV off in HSE06, and up to 1.7 and 1.1 too low. No slab in those tests had a U."}, "notes": ["The slab was started in the crystal's magnetic order, and no other was tried at the face.", "The band edges are the crystal's own, and leave out the face's states in the gap.", "The moments are sizes, for each element's outermost atoms, however deep those lie. Each is within a sphere whose radius is about 0.4 of its atom's shortest bond, so a change in that bond at the face changes the value by that alone.", "The cut breaks 7.4 K–O (2.87 to 2.99 Å) bonds per nm², besides 7.4 H···O (1.65 to 1.75 Å) hydrogen bonds, for the two new faces together.", "The slab is bare and stoichiometric. A learned potential (PET-OMat) chose its cut and starting positions, from which r²SCAN+U relaxed it, with its middle held. A reconstruction may have been missed.", "The remaining notes are on the crystal's structure and ground state.", "In our tests on oxides, the gap in r²SCAN with a U missed measured ones by 0.5 eV on average, and was about as often too wide as too narrow.", "r²SCAN+U can choose the wrong magnetic order, or give one to a crystal that really has none."], "caution": "Some of these results are doubtful; see the notes after them.", "structure": {"cell": {"a": 6.19, "b": 12.146, "c": 8.995, "beta": 103.9}, "sites": [["K", "4e", 0.3427, 0.1579, 0.634], ["Fe", "2a", 0, 0, 0], ["H", "4e", -0.0054, 0.194, 0.8528], ["H", "4e", 0.0779, 0.6035, 0.774], ["H", "4e", 0.099, 0.1245, 0.2579], ["H", "4e", 0.3263, 0.0894, 0.2234], ["H", "4e", 0.3325, 0.6472, 0.5267], ["H", "4e", 0.3375, 0.5629, 0.3939], ["S", "4e", 0.2767, 0.6331, 0.0868], ["O", "4e", 0.0283, 0.119, 0.8246], ["O", "4e", 0.0531, 0.6691, 0.1018], ["O", "4e", 0.1761, 0.1162, 0.1755], ["O", "4e", 0.2582, 0.5736, 0.9413], ["O", "4e", 0.2986, 0.5704, 0.4932], ["O", "4e", 0.38, 0.5587, 0.2157], ["O", "4e", 0.4238, 0.7306, 0.093]], "relaxed_in": "r²SCAN+U (U = 2.5 eV on Fe)", "starting_structure": "a measured one from the Crystallography Open Database", "slab": {"atoms": 124, "thickness_A": 24.3, "surface_cell": {"a": 6.19, "b": 8.99, "gamma": 103.9}}}, "values": {"surface_energy_J_per_m2": 0.33, "ionisation_energy_eV": 4.95, "electron_affinity_eV": 1.24, "ionisation_energy_hse06_eV": 5.19, "electron_affinity_hse06_eV": 0.86, "gap_at_face_eV": 3.36, "empty_surface_states_below_conduction_bottom_eV": 0.35, "tensile_surface_stress_averaged_over_directions_N_per_m": 0.1, "outer_atoms_move_out_from_slab_middle_A": {"O": -0.14}, "moment_within_spheres_of_topmost_atoms_μB": {"Fe": 3.49}, "their_moment_within_spheres_in_the_crystal_μB": {"Fe": 3.47}}, "ground_state": {"method": "r²SCAN+U", "program": "dft", "energy_above_hull_meV_per_atom": 0, "magnetic_order": "ferromagnetic", "kind_of_order_is_decided_in_this_method": false}, "notes_on_the_results": {"notes": ["In HSE06 the crystal and the slab may have their open shells in different states, so its band edges are less sure.", "In the slab's middle, the orbitals that have a U started from the crystal's own filling. Near its faces they went on from a thinner slab's, which had started from that too. The free atoms were slightly shaken. Some or all of the outer Fe ions ended in another filling than the crystal's. The outer ions' other fillings weren't searched, and one may lie lower.", "The remaining notes are on the crystal's structure and ground state.", "The magnetic order is undecided, since the lowest states are too close to rank with confidence."]}, "run_times": {"this_property": ["The learned potential PET-OMat, first guess at the structure, which DFT may not use (62 atoms): 25 s on 4 vCPUs (AMD EPYC).", "The learned potential PET-OMat, screening and relaxations of candidate slabs, 5 runs: from 10 s (at most 96 atoms) to 31 min (at most 200 atoms, 13 faces) on 16 vCPUs, summing to 42 min.", "r²SCAN+U relaxation in a fixed cell, 9 runs (spin-polarised): from 87 s (62 atoms, 24 k-points, 6 steps) to 39 min (186 atoms, 4 k-points, cell with vacuum, 22 steps) on 16 vCPUs, summing to 96 min.", "r²SCAN+U relaxation in a fixed cell (310 atoms, 4 k-points, spin-polarised, cell with vacuum, 7 steps): 11 min on 32 vCPUs (AMD EPYC).", "r²SCAN+U single point, 13 runs (spin-polarised): from 24 s (62 atoms, 24 k-points) to 5.7 min (310 atoms, 4 k-points, cell with vacuum) on 16 vCPUs, summing to 22 min.", "r²SCAN+U single point with band energies, 5 runs (spin-polarised): from 15 s (62 atoms, 12 k-points, bands at 1 k-point) to 21 min (310 atoms, 4 k-points, bands at 14 k-points, cell with vacuum) on 16 vCPUs, summing to 34 min.", "HSE06 single point with band energies (62 atoms, 12 k-points, bands at 4 k-points, spin-polarised): 61 s on 32 vCPUs (AMD EPYC).", "HSE06 single point, 2 runs (spin-polarised, cell with vacuum): 40 min (62 atoms, 4 k-points) and 1.8 h (186 atoms, 1 k-point) on 16 vCPUs (AMD EPYC).", "HSE06 single point (124 atoms, 2 k-points, spin-polarised, cell with vacuum): 50 min on 32 vCPUs (AMD EPYC).", "Together these used 125 vCPU-hours.", "These runs were for 4 cuts of its faces together."]}}